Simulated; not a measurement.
{"formula": "BiSn5Se6", "space_group": "C2/m", "property": "optical response and colour of a metal", "method": {"name": "r²SCAN+rVV10", "program": "dft", "known_error": "In our tests on 21 metals, its reflectance near 633 nm missed the measured one by 4 percentage points in the median, but by 19 to 28 in copper, TiN and AuAl₂, and in an earlier test by 38 in VN."}, "notes": ["The spectrum is that of independent particles, without local fields or spin–orbit coupling. The free electrons' damping isn't calculated, but taken as 0.1 eV. The transitions between bands are smeared by 0.1 eV, and their lifetimes, which would smooth peaks and dips, are left out.", "A reflectance is a flat surface's at normal incidence, and the colour is that of its mirror reflection in daylight. They and ε are means over polarisations. The film is free-standing and has that mean ε, and the sunlight is AM1.5G. The sphere is far smaller than the wavelength, and a value for a range is a mean over photon energy.", "The lowest plasmon is taken as the first energy at which ε₁ rises through zero with an ε₂ under 2, or under 5 if that zero is sharp. The strongest peak of energy loss can lie far higher. Over 8 eV ε₁ often grazes zero, so the plasmon can be many eV wide, and another zero could have counted. Its energy hasn't been tested against measurement."], "structure": {"cell": {"a": 7.133, "b": 12.565, "c": 7.647, "beta": 109.08}, "sites": [["Bi", "2a", 0, 0, 0], ["Sn", "2d", 0, 0.5, 0.5], ["Sn", "4g", 0, 0.333, 0], ["Sn", "4h", 0, 0.1651, 0.5], ["Se", "4i", 0.2464, 0, 0.7453], ["Se", "8j", 0.2477, 0.1659, 0.2487]], "relaxed_in": "r²SCAN+rVV10", "starting_structure": "a calculated one from the Alexandria database"}, "values": {"unscreened_plasma_energy_of_free_electrons_eV": 3.46, "least_unscreened_plasma_energy_over_polarisations_eV": 2.65, "polarisation_of_plasmon_and_onset": "in the direction in which the crystal conducts best", "lowest_plasmon_eV": 15.45, "interband_onset_eV": null, "reflectance_percent": {"450 nm": 66, "550 nm": 67, "633 nm": 62, "650 nm": 61}, "permittivity_at_633_nm": {"ε1": 13, "ε2": 42}, "interband_ε2": {"0.5 eV": 29, "0.75 eV": 24, "1 eV": 24, "1.25 eV": 23, "1.5 eV": 27, "2 eV": 43, "3 eV": 17, "5 eV": 3.6}, "colour_CIELAB": {"L*": 85, "a*": -4, "b*": 0, "C*": 4}, "sunlight_absorbed_by_an_opaque_piece_percent": 40, "daylight_through_a_10_nm_film_percent": 9, "width_of_hyperbolic_range_eV": 0.0, "absorption_of_a_small_sphere_in_water_um2_per_um3": {"400 to 700 nm": 9.0, "700 to 1350 nm": 3.2}, "mean_interband_ε2_from_800_to_2500_nm": 25}, "ground_state": {"method": "r²SCAN+rVV10", "program": "dft", "energy_above_hull_meV_per_atom": 83, "magnetic_order": "none"}, "notes_on_the_results": {"notes": ["The free electrons' plasma energy is 3.46 eV (4.5 along c, 3.0 perpendicular to the bc plane and 2.6 along b). The plasmon is given for light polarised in the direction in which the crystal conducts best. That polarisation's ε₁ first rises through zero at 0.98 eV, but with an ε₂ of 31 that is too damped to count as a plasmon. The lowest zero that is sharp, or has little loss, is the plasmon at 15.45 eV.", "Up to 8 eV, the mean ε₂ of the transitions between bands has a local peak of 44 at 2.1 eV. For light polarised in the direction in which the crystal conducts best, the ε₂ of the transitions between bands is already over 1 at 0.3 eV, the lowest energy that is looked at, so no onset is given. A clear window, in which it stays under 1 just above the plasmon, is looked for only where the plasmon lies under 5 eV.", "At 633 nm, depending on the polarisation, the reflectance runs from 60 to 63%, a contrast of 3 points.", "The absorption of a small sphere of it in water has no strong, clear peak between 0.5 and 5 eV, but rises to 134 μm² per μm³ by 5 eV. The sphere's plasmon needs ε₁ near −3.5 and a small ε₂.", "From 0.52 eV to 0.98 eV, ε₁ is negative for one polarisation and positive for another, and that is the widest of several such stretches. But to count as hyperbolic it has to be larger in size than ε₂ in both, and no such range is 0.05 eV wide. Within that stretch it comes nearest at 0.63 eV, where ε is −21 + 46i at 8° from c and 9.9 + 22i nearly perpendicular to the bc plane."]}, "run_times": {"this_property": ["r²SCAN+rVV10 single point with independent-particle optics (12 atoms, 192 k-points, 181 bands, k·p interpolation between the k-points): 1.9 min on 16 vCPUs (Intel Xeon)."]}}